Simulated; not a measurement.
{"formula": "UB4", "space_group": "P4/mbm", "property": "relaxed structure and ground state", "method": {"name": "PBE", "program": "VASP 6.6.1", "in_general": "The crystal is relaxed with density functional theory in VASP, a plane-wave PAW code, using PBE, a GGA functional, with spin. DFT starts from a learned potential's guess (PET-MAD or PET-OMat) where that lies near the starting structure, and from the starting structure too where the guess goes far. A few collinear magnetic orders are tried wherever a moment survives, and the relaxation keeps the starting symmetry unless such an order lowers it. All this is at 0 K, for perfectly ordered crystals, without zero-point energy, spin–orbit coupling, a Hubbard U or long-range dispersion forces. VASP gives the energies, forces and stresses, and our own optimiser moves the atoms and the cell, with the stress corrected for the finite cutoff.", "caveats": ["Spin–orbit coupling, which is left out, splits the 5f bands of uranium, and DFT can miss strong correlation in them, so the real states at the Fermi level may be quite different."]}, "notes": ["Uranium has no stable isotope, so this crystal is radioactive."], "values": {"volume_Å3_per_atom": 9.72, "density_g_per_cm3": 9.61, "formation_energy_eV_per_atom": -0.516, "band_gap_eV": 0.0, "magnetic_order": "none"}, "structure": {"cell": {"a": 7.019, "c": 3.946}, "sites": [["U", "4g", 0.1902, 0.6902, 0], ["B", "4e", 0, 0, 0.2], ["B", "4h", 0.4131, 0.9131, 0.5], ["B", "8j", 0.0385, 0.1791, 0.5]], "relaxed_in": "PBE", "starting_structure": "a measured one from the Crystallography Open Database", "before_relaxation": {"space_group": "P4/mbm", "cell": {"a": 7.08, "c": 3.978}, "sites": [["U", "4g", 0.19, 0.69, 0], ["B", "4e", 0, 0, 0.213], ["B", "4h", 0.414, 0.914, 0.5], ["B", "8j", 0.042, 0.174, 0.5]]}}, "measured": ["Measured at an unlisted temperature: a = 7.080 Å and c = 3.978 Å (Blum and Bertaut, Acta Crystallographica, 1954; COD 1008113). The relaxed volume is 2.5% smaller. In the measured cell, the relaxed fractional coordinates put every atom within 0.06 Å of its measured place."], "notes_on_the_results": {"notes": ["Relaxed UB₄: space group P4/mbm, 20 atoms in the primitive cell, 9.72 Å³ per atom, 9.61 g/cm³", "Neighbours: U has 18 B at 2.67 to 2.96 Å and 5 U (4 at 3.61 and 1 at 3.78 Å). B1 has 5 B (1 at 1.58 and 4 at 1.75 Å) and 4 U at 2.67 Å. B2 has 3 B (2 at 1.68 and 1 at 1.73 Å) and 6 U (4 at 2.86 and 2 at 2.96 Å). B3 has 5 B (1 at 1.68, 2 at 1.75 and 2 at 1.82 Å) and 4 U (2 at 2.70 and 2 at 2.74 Å).", "Formation energy: −0.516 eV per atom, from α-U (space group Cmcm) and α-rhombohedral B (space group R-3m).", "Magnetism: no moments survive from a start with parallel spins.", "Band gap (PBE): none, so it is a metal. The density of states at the Fermi level, averaged over about 0.1 eV, is 0.71 per eV per atom. Spin–orbit coupling, which is left out, splits the 5f bands of uranium, and DFT can miss strong correlation in them, so the real states at the Fermi level may be quite different."]}, "run_times": {"this_calculation": ["VASP, PBE single point, 2 runs (20 atoms): 29 s (24 k-points, spin-polarised, light settings) and 32 s (224 k-points) on 32 vCPUs.", "The learned potential PET-OMat, finite-difference Hessian to precondition DFT's relaxation (20 atoms): 9 s on 4 vCPUs (Intel Xeon).", "VASP, PBE relaxation (20 atoms, 108 k-points, 2 steps): 49 s on 32 vCPUs (Intel Xeon).", "VASP, PBE single point with band energies (20 atoms, 216 k-points, bands at 74 k-points): 64 s on 32 vCPUs (Intel Xeon).", "Together these used 93 vCPU-minutes."]}}